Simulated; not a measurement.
{"material": "amorphous SiO₂/largely crystalline HfO₂ with an oxide layer of 75% Na and 25% Ti", "family": "dipole layers between amorphous silica and largely crystalline hafnia", "design": {"dopant": "Ti", "codopant": "Na", "share": 75}, "added_cations_1e14_per_cm2": {"Na": 5.44, "Ti": 1.81}, "method": "Learned potentials made this structure. NEP89 quenched the two films, and PET-MAD relaxed them, and then, with every mass set to 25 u, melted the middle of the stack at 5000 K, held it at 3200 K for 4.5 ps, cooled it to 1400 K in 9 ps and then to 100 K, and relaxed it. r²SCAN at 500 eV (PAW, Γ point, dipole correction) then relaxed it for up to 12 steps, towards 0.12 eV/Å. Atoms tagged 0 stayed where the potentials put them, and those tagged 2 moved as one body. The undoped stacks' and crystalline oxides' values were calculated beforehand in the DFT code, with the same PAW files. A threshold shift is the vacuum step of a blank, which is the same stack with a layer of HfO₂, less this stack's.", "check_against_measurements": "This method missed its check: for six elements, differences between mean shifts were 0.32 V off, where 0.25 was allowed and predicting no change gives 0.44. That supports a large change's direction, and not its size. The other quantities are unchecked. No measured shift was compared for Na. Measured with Ti alone, in other stacks: about +0.25 V for 1 nm of its oxide (Maeng et al., Applied Physics Letters 96, 082905, 2010).", "limits": "There is no silicon channel, gate metal or fixed charge, and the layer was put at the interface by hand. The potentials have no explicit long-range electrostatics. PET-MAD's energies favour large dipoles more than r²SCAN's do, so it probably exaggerates differences between layers. The slab's free faces can set its gap. The melt's height is fixed by an assumed volume for each oxide, which the added thickness mostly repeats.", "note": "This is one small glass. Its step scatters from glass to glass by 0.6 to 1.2 V, depending on the layer, so only the mean of many is a prediction. A state's shares are as the DFT code divides it among the atoms, and another division would give other shares.", "zero_of_the_shifts": "The blank only adds HfO₂ to HfO₂, which should shift nothing, yet its vacuum step lies 0.26 ± 0.05 V from that of the stack with no layer, for an unknown cause. So the zero of these shifts is unsure by about that much, and those from the blank were mostly more negative than the measured ones.", "threshold_shift_of_all_cells_V": {"mean": -1.309, "standard_error": 0.075, "cells": 128, "mean_from_the_stack_with_no_layer": -1.045}, "r2SCAN": {"vacuum_step_hafnia_less_silica_eV": -1.431, "slab_gap_eV": 3.67, "highest_filled_state_shares": {"Si": 0.0, "O": 0.95, "Hf": 0.05, "Na": 0.0, "Ti": 0.0}, "lowest_empty_state_shares": {"Si": 0.02, "O": 0.21, "Hf": 0.0, "Na": 0.0, "Ti": 0.76}, "threshold_shift_V": -0.971, "largest_force_left_eV_per_angstrom": 0.102, "dopants": {"Na": {"effective_coordination_number": 3.66, "oxygen_bond_angstrom": 2.381, "share_of_its_oxygens_on_Si": 0.65, "share_of_its_oxygens_on_Hf": 0.6}, "Ti": {"effective_coordination_number": 3.91, "oxygen_bond_angstrom": 1.825, "share_of_its_oxygens_on_Si": 0.38, "share_of_its_oxygens_on_Hf": 0.62}}, "Si_O_Si_bridges": 42, "oxygens_on_one_Si": 12, "O_O_bonds": 0}, "structure_from_the_learned_potentials": {"cell_angstrom": [10.5, 10.5, 28.0], "elements": "Si O O O O O Si Si Si O O Si O O O O Si O Si O O Si Si O O O Si O O Si O O Si Si O Si O Si O O Si Si Si O O O O O Si O O O O O O O O O Si O O O Si O Si O Si O O O Si O Hf Hf Hf O O O O O O O O O O O O Hf Hf Hf O O Hf Hf Hf O Hf Hf O Hf Hf O O O O O Hf O O O Hf Hf O Hf O O O Hf O Hf O O O O O O O O Hf O O O O O O Hf Hf Hf O Hf O O O O O O O Na Na O O Na Ti Na O O Ti Na Na", "tags": "111000101110100101011000000101000111100011001001010100101011011010010101222211222112211111121122212121211122111121112212211112222212212122211122111111111111111", "positions_angstrom": [[0.45, 7.192, 11.456], [8.7, 5.3, 9.739], [8.738, 9.618, 11.584], [1.648, 9.165, 5.42], [3.771, 7.743, 5.042], [7.476, 1.032, 5.683], [0.739, 0.238, 14.658], [8.667, 5.42, 8.096], [0.805, 7.649, 15.634], [5.222, 1.773, 11.126], [6.48, 4.012, 10.349], [5.131, 8.196, 5.829], [3.891, 0.405, 12.856], [7.151, 5.95, 7.976], [3.136, 3.356, 6.985], [6.886, 6.925, 10.979], [9.757, 3.975, 6.074], [6.109, 1.316, 13.652], [4.71, 3.02, 6.957], [0.579, 9.095, 14.951], [1.858, 4.332, 9.157], [0.182, 9.459, 6.036], [2.316, 7.725, 5.738], [6.136, 0.165, 7.705], [9.752, 8.157, 5.699], [8.655, 4.036, 7.262], [6.038, 0.501, 6.146], [1.97, 7.743, 11.794], [9.465, 2.635, 5.269], [1.839, 4.574, 10.784], [4.958, 1.707, 6.019], [1.26, 6.576, 5.319], [10.224, 6.617, 5.884], [3.317, 7.121, 11.149], [0.824, 2.304, 17.251], [6.017, 2.514, 9.862], [10.338, 8.062, 10.208], [5.891, 5.716, 6.987], [1.317, 1.88, 8.287], [0.708, 3.971, 6.791], [6.896, 10.285, 9.06], [7.51, 5.282, 10.907], [0.189, 0.71, 8.446], [9.818, 6.382, 7.455], [6.151, 9.645, 12.155], [0.458, 9.828, 7.612], [9.933, 0.17, 5.32], [5.962, 9.152, 9.789], [9.016, 1.282, 6.036], [1.952, 3.272, 11.635], [6.062, 6.858, 5.813], [10.496, 0.24, 9.972], [9.345, 1.273, 7.657], [4.539, 5.926, 7.879], [3.476, 7.687, 9.66], [2.402, 7.455, 7.349], [7.125, 1.307, 9.667], [9.585, 5.311, 5.146], [9.482, 9.437, 10.171], [3.218, 5.503, 11.128], [4.741, 8.423, 7.4], [4.627, 7.678, 11.911], [5.431, 0.621, 12.362], [5.104, 2.772, 8.502], [6.0, 8.307, 11.193], [5.697, 9.625, 5.323], [1.774, 3.389, 7.856], [10.044, 7.525, 12.762], [5.662, 4.224, 6.388], [7.87, 4.908, 12.392], [3.788, 7.325, 8.155], [8.357, 9.545, 9.002], [4.407, 4.556, 22.518], [7.907, 9.808, 22.536], [6.156, 1.892, 21.421], [7.907, 0.776, 21.144], [2.188, 0.861, 14.922], [7.953, 7.687, 17.263], [6.158, 8.514, 22.905], [4.408, 3.303, 20.933], [7.91, 8.558, 20.951], [6.26, 7.314, 19.31], [0.641, 5.155, 17.864], [6.154, 5.703, 22.951], [6.153, 0.457, 22.957], [6.19, 7.414, 15.579], [6.138, 2.073, 19.329], [2.566, 6.095, 17.506], [4.449, 8.559, 18.833], [6.324, 6.24, 17.263], [3.346, 4.8, 16.176], [4.407, 0.776, 21.136], [9.618, 6.425, 17.601], [1.119, 3.355, 18.827], [4.406, 9.81, 22.533], [0.906, 0.777, 21.137], [0.906, 4.557, 22.523], [7.615, 3.374, 18.73], [4.409, 8.555, 20.95], [4.216, 1.083, 14.792], [7.905, 4.556, 22.522], [9.99, 6.697, 15.585], [2.657, 0.46, 22.954], [2.219, 6.961, 15.454], [6.035, 9.51, 18.101], [6.339, 4.844, 15.661], [2.658, 7.146, 21.43], [9.653, 3.264, 22.896], [9.589, 2.477, 19.232], [8.167, 10.222, 17.134], [4.357, 2.921, 18.73], [1.123, 9.008, 18.965], [9.66, 8.516, 22.907], [7.958, 8.978, 18.8], [4.382, 7.05, 17.481], [0.264, 0.138, 13.098], [7.907, 6.031, 21.138], [9.656, 1.894, 21.425], [2.918, 4.453, 18.698], [9.658, 7.147, 21.431], [2.658, 5.704, 22.951], [2.55, 7.308, 19.306], [9.97, 10.148, 18.787], [9.632, 7.525, 19.295], [2.622, 2.027, 19.35], [2.658, 3.264, 22.889], [0.902, 3.304, 20.939], [9.658, 0.459, 22.958], [2.657, 1.893, 21.42], [7.906, 3.304, 20.936], [4.476, 2.232, 16.759], [9.656, 5.704, 22.951], [0.908, 6.029, 21.137], [0.862, 7.846, 17.309], [0.907, 8.554, 20.949], [6.824, 9.25, 15.914], [0.907, 9.811, 22.532], [6.157, 7.146, 21.43], [6.156, 3.262, 22.89], [9.568, 1.232, 17.373], [5.688, 4.381, 18.149], [2.857, 9.782, 18.552], [4.408, 6.029, 21.132], [2.657, 8.516, 22.903], [5.035, 9.942, 15.478], [8.072, 2.491, 17.085], [4.263, 3.108, 14.302], [8.019, 6.433, 14.092], [1.863, 1.066, 11.72], [10.062, 0.97, 15.434], [8.131, 9.135, 14.343], [4.196, 3.644, 12.158], [4.814, 3.874, 15.83], [1.721, 3.204, 15.342], [0.623, 5.633, 11.104], [8.122, 5.215, 18.016], [9.467, 9.243, 13.204], [4.156, 7.848, 14.574], [7.472, 3.192, 13.866]]}, "structure_after_r2SCAN": {"cell_angstrom": [10.5, 10.5, 28.0], "elements": "Si O O O O O Si Si Si O O Si O O O O Si O Si O O Si Si O O O Si O O Si O O Si Si O Si O Si O O Si Si Si O O O O O Si O O O O O O O O O Si O O O Si O Si O Si O O O Si O Hf Hf Hf O O O O O O O O O O O O Hf Hf Hf O O Hf Hf Hf O Hf Hf O Hf Hf O O O O O Hf O O O Hf Hf O Hf O O O Hf O Hf O O O O O O O O Hf O O O O O O Hf Hf Hf O Hf O O O O O O O Na Na O O Na Ti Na O O Ti Na Na", "tags": "111000101110100101011000000101000111100011001001010100101011011010010101222211222112211111121122212121211122111121112212211112222212212122211122111111111111111", "positions_angstrom": [[0.458, 7.22, 11.467], [8.702, 5.314, 9.734], [8.775, 9.669, 11.625], [1.648, 9.165, 5.42], [3.771, 7.743, 5.042], [7.476, 1.032, 5.683], [0.837, 0.312, 14.676], [8.667, 5.42, 8.096], [0.898, 7.737, 15.665], [5.231, 1.785, 11.113], [6.485, 4.036, 10.342], [5.131, 8.196, 5.829], [3.928, 0.459, 12.889], [7.151, 5.95, 7.976], [3.136, 3.356, 6.985], [6.873, 6.966, 10.914], [9.757, 3.975, 6.074], [6.163, 1.367, 13.626], [4.71, 3.02, 6.957], [0.705, 9.158, 14.924], [1.852, 4.333, 9.159], [0.182, 9.459, 6.036], [2.316, 7.725, 5.738], [6.136, 0.165, 7.705], [9.752, 8.157, 5.699], [8.655, 4.036, 7.262], [6.038, 0.501, 6.146], [1.978, 7.772, 11.786], [9.465, 2.635, 5.269], [1.844, 4.597, 10.784], [4.958, 1.707, 6.019], [1.26, 6.576, 5.319], [10.224, 6.617, 5.884], [3.323, 7.143, 11.148], [0.901, 2.48, 17.273], [6.026, 2.536, 9.858], [10.33, 8.08, 10.221], [5.891, 5.716, 6.987], [1.317, 1.88, 8.287], [0.708, 3.971, 6.791], [6.896, 10.313, 9.066], [7.497, 5.332, 10.887], [0.189, 0.71, 8.446], [9.818, 6.382, 7.455], [6.163, 9.668, 12.157], [0.458, 9.828, 7.612], [9.933, 0.17, 5.32], [5.937, 9.203, 9.79], [9.016, 1.282, 6.036], [1.97, 3.304, 11.653], [6.062, 6.858, 5.813], [10.5, 0.25, 9.973], [9.345, 1.273, 7.657], [4.539, 5.926, 7.879], [3.485, 7.706, 9.656], [2.402, 7.455, 7.349], [7.142, 1.338, 9.653], [9.585, 5.311, 5.146], [9.48, 9.46, 10.197], [3.223, 5.527, 11.114], [4.741, 8.423, 7.4], [4.634, 7.698, 11.905], [5.456, 0.652, 12.364], [5.104, 2.772, 8.502], [5.994, 8.341, 11.18], [5.697, 9.625, 5.323], [1.774, 3.389, 7.856], [10.076, 7.576, 12.782], [5.662, 4.224, 6.388], [7.857, 5.006, 12.381], [3.788, 7.325, 8.155], [8.35, 9.558, 9.034], [4.506, 4.715, 22.563], [8.006, 9.967, 22.581], [6.256, 2.05, 21.466], [8.006, 0.935, 21.189], [2.277, 0.956, 14.944], [8.056, 7.829, 17.296], [6.258, 8.673, 22.95], [4.507, 3.462, 20.978], [8.01, 8.717, 20.996], [6.362, 7.456, 19.36], [0.735, 5.307, 17.95], [6.254, 5.862, 22.996], [6.253, 0.616, 23.002], [6.274, 7.547, 15.642], [6.236, 2.22, 19.375], [2.672, 6.207, 17.552], [4.547, 8.687, 18.878], [6.416, 6.36, 17.3], [3.447, 4.904, 16.223], [4.506, 0.934, 21.181], [9.706, 6.559, 17.643], [1.214, 3.496, 18.865], [4.505, 9.969, 22.578], [1.006, 0.936, 21.182], [1.006, 4.716, 22.568], [7.717, 3.506, 18.764], [4.508, 8.714, 20.994], [4.3, 1.187, 14.815], [8.004, 4.714, 22.566], [10.077, 6.796, 15.624], [2.756, 0.619, 22.999], [2.31, 7.038, 15.505], [6.124, 9.627, 18.135], [6.432, 4.975, 15.691], [2.758, 7.305, 21.475], [9.752, 3.423, 22.941], [9.684, 2.607, 19.279], [8.249, 10.367, 17.198], [4.457, 3.045, 18.759], [1.217, 9.122, 18.998], [9.759, 8.675, 22.952], [8.062, 9.11, 18.843], [4.478, 7.165, 17.542], [0.328, 0.232, 13.123], [8.007, 6.19, 21.183], [9.755, 2.053, 21.47], [3.026, 4.582, 18.735], [9.757, 7.306, 21.476], [2.758, 5.863, 22.996], [2.64, 7.443, 19.349], [10.084, 10.286, 18.832], [9.74, 7.668, 19.334], [2.72, 2.172, 19.389], [2.757, 3.423, 22.934], [1.001, 3.463, 20.984], [9.757, 0.618, 23.003], [2.756, 2.052, 21.464], [8.005, 3.463, 20.981], [4.57, 2.343, 16.784], [9.756, 5.863, 22.996], [1.008, 6.188, 21.182], [0.938, 7.991, 17.325], [1.006, 8.713, 20.994], [6.924, 9.378, 15.97], [1.006, 9.97, 22.577], [6.257, 7.305, 21.474], [6.255, 3.421, 22.935], [9.669, 1.359, 17.42], [5.783, 4.498, 18.161], [2.949, 9.9, 18.588], [4.507, 6.188, 21.177], [2.756, 8.675, 22.948], [5.132, 10.067, 15.523], [8.169, 2.619, 17.127], [4.38, 3.21, 14.322], [8.065, 6.521, 14.102], [1.914, 1.094, 11.695], [10.175, 1.001, 15.511], [8.231, 9.243, 14.397], [4.2, 3.665, 12.164], [4.916, 3.987, 15.857], [1.825, 3.326, 15.358], [0.629, 5.659, 11.111], [8.213, 5.351, 18.072], [9.547, 9.316, 13.236], [4.239, 7.974, 14.644], [7.43, 3.297, 13.805]]}, "run_times": ["melt and quench of 2 cells with the learned potential PET-MAD, 64 runs (159 atoms): 2,550 to 6,234 s each on 4 vCPUs (AMD EPYC, Intel Xeon).", "r²SCAN relaxation, 128 runs (159 atoms): 99 to 938 s each on 16 vCPUs (AMD EPYC, Intel Xeon).", "HSE06 single point, 4 runs (159 atoms): 542 to 815 s each on 16 vCPUs (AMD EPYC, Intel Xeon)."]}